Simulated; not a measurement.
{"material": "amorphous SiO₂/largely crystalline HfO₂ with an oxide layer of 75% Li and 25% Dy", "family": "dipole layers between amorphous silica and largely crystalline hafnia", "design": {"dopant": "Li", "codopant": "Dy", "share": 25}, "added_cations_1e14_per_cm2": {"Dy": 1.81, "Li": 5.44}, "method": "Learned potentials made this structure. NEP89 quenched the two films, and PET-MAD relaxed them, and then, with every mass set to 25 u, melted the middle of the stack at 5000 K, held it at 3200 K for 4.5 ps, cooled it to 1400 K in 9 ps and then to 100 K, and relaxed it. r²SCAN in our DFT code at 500 eV (PAW, Γ point, dipole correction) then relaxed it for up to 12 steps, towards 0.12 eV/Å. Atoms tagged 0 stayed where the potentials put them, and those tagged 2 moved as one body. The undoped stacks' and crystalline oxides' values were calculated beforehand in our DFT code, with the same PAW files. A threshold shift is the vacuum step of a blank, which is the same stack with a layer of HfO₂, less this stack's. The learned potential is poor for open 4f shells, so it melted Y in place of Dy, and only the DFT relaxation tells the two apart. There Dy is trivalent, with its 4f electrons held in the core, so their levels are left out of the gap.", "check_against_measurements": "This method missed its check: for six elements, differences between mean shifts were 0.32 V off, where 0.25 was allowed and predicting no change gives 0.44. That supports a large change's direction, and not its size. The other quantities are unchecked. Measured with Dy alone, in other stacks: about −0.25 V from a 1 nm cap, of which an unknown share reached the interface (Van Elshocht et al., Journal of Vacuum Science and Technology B 27, 209, 2009). No measured shift was compared for Li.", "limits": "There is no silicon channel, gate metal or fixed charge, and the layer was put at the interface by hand. The potentials have no explicit long-range electrostatics. PET-MAD's energies favour large dipoles more than r²SCAN's do, so it probably exaggerates differences between layers. The slab's free faces can set its gap. The melt's height is fixed by an assumed volume for each oxide, which the added thickness mostly repeats.", "note": "This is one small glass. Its step scatters from glass to glass by 0.6 to 1.2 V, depending on the layer, so only the mean of many is a prediction. A state's shares are as our DFT code divides it among the atoms, and another division would give other shares.", "caution": "Some of these results are doubtful; see the notes after them.", "zero_of_the_shifts": "The blank only adds HfO₂ to HfO₂, which should shift nothing, yet its vacuum step lies 0.26 ± 0.05 V from that of the stack with no layer, for an unknown cause. So the zero of these shifts is unsure by about that much, and those from the blank were mostly more negative than the measured ones.", "threshold_shift_of_all_cells_V": {"mean": -0.707, "standard_error": 0.075, "cells": 128, "mean_from_the_stack_with_no_layer": -0.443}, "r2SCAN": {"vacuum_step_hafnia_less_silica_eV": -0.776, "slab_gap_eV": 4.369, "highest_filled_state_shares": {"O": 0.96, "Si": 0.0, "Hf": 0.03, "Li": 0.01, "Dy": 0.0}, "lowest_empty_state_shares": {"O": 0.39, "Si": 0.0, "Hf": 0.6, "Li": 0.01, "Dy": 0.0}, "threshold_shift_V": -0.724, "largest_force_left_eV_per_angstrom": 0.099, "dopants": {"Dy": {"effective_coordination_number": 5.29, "oxygen_bond_angstrom": 2.298, "share_of_its_oxygens_on_Si": 0.45, "share_of_its_oxygens_on_Hf": 0.91}, "Li": {"effective_coordination_number": 3.29, "oxygen_bond_angstrom": 2.009, "share_of_its_oxygens_on_Si": 0.52, "share_of_its_oxygens_on_Hf": 0.81}}, "Si_O_Si_bridges": 39, "oxygens_on_one_Si": 18, "O_O_bonds": 0}, "structure_from_the_learned_potentials": {"cell_angstrom": [10.5, 10.5, 28.0], "elements": "O Si O O O O Si O O O Si O O O Si O O Si O Si O Si O O O Si O Si Si O Si Si O O O O Si O O O O O Si O O O O O Si Si Si Si O O O O O O O O Si O O Si Si Si O O Si O Si O O Hf O Hf Hf Hf Hf O Hf O Hf Hf O O Hf O Hf O Hf O Hf O O Hf O O O Hf O Hf O O O O O O O O O O Hf O O O O O O O O O O O Hf Hf Hf O Hf O O Hf O O O O Hf O Hf O Hf O O O Li Dy O O Li Li Dy O Li O O Li Li O", "tags": "01010000100110100100010101110100001000111101111011010101101111101001001111221122122112121211222211111221222112212122211112221221111212111222212111111111111111", "positions_angstrom": [[2.121, 7.28, 5.249], [6.388, 8.309, 9.934], [10.264, 1.556, 7.984], [5.984, 3.344, 12.888], [2.691, 8.242, 7.738], [8.355, 8.876, 6.803], [4.831, 10.38, 6.132], [0.05, 10.174, 6.023], [9.679, 2.565, 14.956], [6.27, 8.581, 8.371], [0.687, 0.964, 6.76], [3.003, 1.835, 12.402], [1.116, 2.179, 10.053], [10.127, 7.461, 5.62], [0.305, 1.134, 11.109], [0.096, 8.623, 8.036], [5.405, 4.219, 6.398], [4.925, 5.978, 10.112], [1.073, 3.748, 7.588], [0.381, 2.865, 8.743], [3.674, 9.359, 5.554], [10.024, 5.027, 10.608], [3.021, 3.514, 5.725], [8.315, 1.116, 13.19], [0.8, 4.905, 5.265], [5.958, 3.286, 14.461], [7.507, 2.031, 18.058], [5.976, 3.556, 11.295], [0.868, 6.426, 5.832], [5.906, 5.157, 11.096], [1.425, 3.586, 6.013], [3.498, 0.993, 8.355], [4.831, 1.484, 5.658], [4.603, 10.494, 7.725], [7.373, 7.031, 10.085], [6.742, 6.724, 6.641], [9.913, 8.779, 6.573], [4.023, 2.496, 7.957], [3.498, 0.705, 9.965], [1.057, 5.03, 11.231], [1.695, 8.273, 14.49], [9.815, 6.621, 10.266], [6.857, 8.356, 6.885], [9.533, 8.024, 15.028], [8.286, 7.555, 12.506], [9.87, 3.938, 9.446], [4.962, 7.598, 10.389], [1.055, 6.288, 7.451], [7.468, 5.03, 16.074], [8.442, 6.645, 11.204], [1.317, 7.613, 8.341], [3.013, 8.03, 13.534], [0.813, 2.128, 5.61], [9.339, 0.755, 10.606], [2.126, 0.716, 7.502], [4.562, 2.986, 10.712], [3.402, 5.52, 10.407], [6.137, 9.443, 5.889], [0.191, 0.265, 14.188], [1.682, 7.422, 9.908], [4.135, 1.532, 11.279], [2.414, 7.06, 12.345], [2.474, 6.474, 16.676], [5.452, 5.758, 7.012], [9.762, 1.54, 13.747], [3.242, 7.932, 6.22], [4.287, 6.706, 6.405], [6.933, 9.555, 10.726], [4.372, 2.923, 6.414], [5.309, 5.519, 8.618], [2.124, 6.283, 10.985], [8.728, 5.045, 11.62], [9.106, 10.478, 17.132], [6.087, 3.391, 18.602], [2.512, 3.335, 20.73], [4.262, 4.749, 21.216], [2.667, 5.436, 18.366], [9.359, 8.914, 18.481], [4.262, 9.996, 21.23], [6.016, 5.861, 20.936], [9.284, 5.776, 18.593], [9.511, 3.331, 20.734], [0.762, 4.746, 21.216], [0.691, 7.03, 15.769], [0.765, 5.191, 19.065], [2.512, 0.609, 20.934], [0.591, 3.454, 16.017], [4.261, 8.622, 22.701], [7.485, 0.849, 11.411], [7.758, 3.374, 22.689], [7.723, 7.974, 14.365], [7.145, 2.664, 10.66], [9.513, 2.08, 22.318], [2.511, 8.583, 20.746], [4.258, 3.377, 22.687], [0.763, 9.995, 21.23], [3.337, 9.494, 12.91], [7.37, 3.888, 14.953], [4.256, 4.414, 19.142], [9.317, 1.364, 18.613], [4.266, 7.379, 14.26], [7.764, 4.747, 21.22], [0.762, 6.181, 22.747], [7.792, 4.57, 19.185], [4.262, 0.938, 22.746], [6.009, 3.337, 20.732], [6.01, 8.584, 20.746], [8.934, 5.112, 16.724], [4.692, 2.136, 17.757], [0.763, 0.937, 22.748], [0.765, 3.375, 22.687], [6.883, 9.679, 14.449], [2.512, 7.328, 22.325], [4.435, 6.855, 18.211], [7.768, 6.181, 22.75], [9.512, 0.604, 20.938], [6.014, 0.609, 20.936], [5.718, 1.828, 15.13], [0.423, 10.108, 19.09], [10.458, 7.371, 17.648], [8.031, 7.32, 18.711], [9.513, 5.859, 20.932], [9.51, 8.58, 20.745], [4.262, 6.182, 22.745], [5.701, 8.303, 18.691], [7.761, 9.994, 21.232], [6.012, 2.085, 22.317], [2.504, 3.755, 17.198], [3.766, 2.338, 15.982], [7.81, 10.021, 19.202], [5.398, 0.788, 11.928], [2.513, 2.085, 22.316], [4.357, 9.678, 19.119], [2.511, 5.861, 20.931], [4.614, 4.057, 15.06], [10.454, 2.636, 17.76], [2.164, 0.571, 13.737], [7.762, 0.936, 22.751], [9.514, 7.327, 22.325], [0.762, 8.622, 22.701], [6.014, 7.33, 22.327], [6.256, 8.873, 16.925], [7.757, 8.621, 22.703], [3.472, 0.483, 15.233], [1.738, 3.286, 12.047], [4.672, 6.267, 16.008], [6.233, 4.776, 17.111], [0.146, 2.165, 12.449], [0.034, 8.994, 13.687], [3.144, 2.647, 18.983], [6.945, 0.311, 16.401], [1.93, 2.427, 14.947], [2.506, 9.413, 18.935], [0.588, 5.229, 15.124], [1.193, 10.422, 11.652], [5.177, 10.328, 13.664], [2.642, 9.467, 10.99], [6.924, 6.405, 15.351]]}, "structure_after_r2SCAN": {"cell_angstrom": [10.5, 10.5, 28.0], "elements": "O Si O O O O Si O O O Si O O O Si O O Si O Si O Si O O O Si O Si Si O Si Si O O O O Si O O O O O Si O O O O O Si Si Si Si O O O O O O O O Si O O Si Si Si O O Si O Si O O Hf O Hf Hf Hf Hf O Hf O Hf Hf O O Hf O Hf O Hf O Hf O O Hf O O O Hf O Hf O O O O O O O O O O Hf O O O O O O O O O O O Hf Hf Hf O Hf O O Hf O O O O Hf O Hf O Hf O O O Li Dy O O Li Li Dy O Li O O Li Li O", "tags": "01010000100110100100010101110100001000111101111011010101101111101001001111221122122112121211222211111221222112212122211112221221111212111222212111111111111111", "positions_angstrom": [[2.121, 7.28, 5.249], [6.382, 8.26, 9.932], [10.264, 1.556, 7.984], [5.872, 3.228, 12.842], [2.691, 8.242, 7.738], [8.355, 8.876, 6.803], [4.831, 10.38, 6.132], [0.05, 10.174, 6.023], [9.53, 2.388, 14.955], [6.27, 8.581, 8.371], [0.687, 0.964, 6.76], [2.944, 1.784, 12.393], [1.084, 2.206, 10.077], [10.127, 7.461, 5.62], [0.243, 1.119, 11.071], [0.096, 8.623, 8.036], [5.405, 4.219, 6.398], [4.876, 5.96, 10.103], [1.073, 3.748, 7.588], [0.381, 2.865, 8.743], [3.674, 9.359, 5.554], [9.962, 5.003, 10.627], [3.021, 3.514, 5.725], [8.211, 1.018, 13.104], [0.8, 4.905, 5.265], [5.838, 3.153, 14.418], [7.297, 1.684, 18.183], [5.885, 3.515, 11.264], [0.868, 6.426, 5.832], [5.819, 5.124, 11.116], [1.425, 3.586, 6.013], [3.498, 0.993, 8.355], [4.831, 1.484, 5.658], [4.603, 10.494, 7.725], [7.348, 6.972, 10.117], [6.742, 6.724, 6.641], [9.913, 8.779, 6.573], [4.023, 2.496, 7.957], [3.442, 0.676, 9.946], [1.012, 4.963, 11.207], [1.522, 8.013, 14.54], [9.772, 6.63, 10.429], [6.857, 8.356, 6.885], [9.341, 7.826, 15.204], [8.09, 7.398, 12.644], [9.853, 3.957, 9.414], [4.94, 7.578, 10.378], [1.055, 6.288, 7.451], [7.318, 4.779, 16.119], [8.352, 6.572, 11.302], [1.317, 7.613, 8.341], [2.868, 7.888, 13.599], [0.813, 2.128, 5.61], [9.282, 0.798, 10.524], [2.126, 0.716, 7.502], [4.468, 2.953, 10.684], [3.346, 5.5, 10.337], [6.137, 9.443, 5.889], [0.065, 0.114, 14.129], [1.634, 7.388, 9.911], [4.07, 1.494, 11.264], [2.369, 6.914, 12.365], [2.317, 6.274, 16.779], [5.452, 5.758, 7.012], [9.642, 1.402, 13.719], [3.242, 7.932, 6.22], [4.287, 6.706, 6.405], [6.947, 9.495, 10.725], [4.372, 2.923, 6.414], [5.309, 5.519, 8.618], [2.07, 6.223, 10.972], [8.652, 4.949, 11.62], [8.775, 10.164, 17.187], [5.882, 3.079, 18.627], [2.244, 2.888, 20.768], [3.994, 4.303, 21.254], [2.478, 5.143, 18.428], [9.062, 8.563, 18.448], [3.994, 9.55, 21.267], [5.748, 5.415, 20.973], [9.074, 5.423, 18.663], [9.243, 2.885, 20.772], [0.494, 4.3, 21.254], [0.549, 6.79, 15.869], [0.551, 4.807, 19.085], [2.244, 0.163, 20.971], [0.407, 3.21, 16.084], [3.993, 8.176, 22.739], [7.423, 0.831, 11.326], [7.49, 2.927, 22.726], [7.536, 7.834, 14.517], [7.048, 2.65, 10.586], [9.245, 1.634, 22.356], [2.243, 8.137, 20.784], [3.991, 2.931, 22.724], [0.495, 9.548, 21.267], [3.141, 9.349, 12.94], [7.25, 3.772, 14.878], [4.013, 4.019, 19.173], [9.141, 1.022, 18.666], [4.122, 7.257, 14.346], [7.496, 4.3, 21.257], [0.494, 5.735, 22.784], [7.559, 4.21, 19.223], [3.995, 0.492, 22.784], [5.741, 2.89, 20.77], [5.742, 8.138, 20.784], [8.772, 4.72, 16.806], [4.55, 1.805, 17.664], [0.495, 0.49, 22.785], [0.497, 2.929, 22.724], [6.781, 9.584, 14.578], [2.244, 6.882, 22.363], [4.305, 6.481, 18.306], [7.5, 5.734, 22.787], [9.244, 0.157, 20.976], [5.746, 0.163, 20.973], [5.619, 1.697, 15.092], [0.113, 9.753, 19.109], [10.247, 7.025, 17.742], [7.778, 6.934, 18.667], [9.246, 5.413, 20.969], [9.242, 8.134, 20.782], [3.994, 5.736, 22.783], [5.522, 7.992, 18.727], [7.493, 9.548, 21.269], [5.745, 1.638, 22.354], [2.335, 3.513, 17.196], [3.633, 2.198, 15.916], [7.427, 9.515, 19.215], [5.329, 0.718, 11.876], [2.245, 1.639, 22.353], [4.103, 9.296, 19.154], [2.243, 5.415, 20.968], [4.486, 3.924, 15.01], [10.297, 2.23, 17.776], [2.029, 0.497, 13.652], [7.495, 0.489, 22.789], [9.246, 6.881, 22.363], [0.494, 8.176, 22.739], [5.746, 6.884, 22.365], [5.933, 8.514, 16.886], [7.49, 8.175, 22.74], [3.409, 0.368, 15.11], [1.69, 3.228, 12.001], [4.547, 6.12, 16.09], [6.065, 4.432, 17.105], [0.09, 2.067, 12.473], [-0.148, 8.822, 13.962], [2.934, 2.332, 18.935], [6.565, 0.073, 16.565], [1.762, 2.248, 14.954], [2.26, 9.047, 18.981], [0.43, 5.009, 15.227], [1.148, 10.405, 11.564], [5.09, 10.342, 13.741], [2.573, 9.384, 11.005], [6.818, 6.216, 15.5]]}, "notes_on_the_results": {"known_limit": "Where our DFT code holds a lanthanide's 4f shell in the core, it uses pslibrary's PAW files with an added f projector. That projector was set by agreement with VASP, so a repeat in VASP isn't wholly independent. "}, "run_times": ["melt and quench of 2 cells with the learned potential PET-MAD, 64 runs (158 atoms): 2,567 to 4,824 s each on 4 vCPUs (AMD EPYC, Intel Xeon).", "r²SCAN relaxation in our DFT code, 128 runs (158 atoms): 110 to 700 s each on 16 vCPUs (AMD EPYC, Intel Xeon).", "HSE06 single point in our DFT code, 4 runs (158 atoms): 462 to 659 s each on 16 vCPUs (AMD EPYC)."]}